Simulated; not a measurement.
{"formula": "La5IrSn2", "space_group": "Pbam", "property": "electric field gradients and quadrupole couplings", "method": {"name": "r²SCAN", "program": "dft", "known_error": "These runs use's own PAW data, which differ from the ground state's."}, "notes": ["The gradients are for atoms at rest. Vzz is the tensor's principal value of largest size. A coupling is the size of eQVzz/h, for the isotope's tabulated quadrupole moment Q (Stone, IAEA, INDC(NDS)-0833, 2021). A site's number counts its element's sites in the structure's order.", "Spin–orbit coupling is left out, which can move the gradients at and beside Ir and Sn. In our tests it moved some heavy elements' by next to nothing, and Bi's in Bi₂Se₃ by over half.", "At La1, La2, La3 and Sn, a coarser mesh of k-points may change the gradient by up to a quarter, or by 0.04 × 10²¹ V/m² where it is small."], "values": {"sites": {"La1": {"Vzz_1e21_V_per_m2": 22.5, "asymmetry": 0.31, "isotope": "139La", "quadrupole_coupling_size_MHz": 112, "highest_NQR_line_MHz": 23.8}, "La2": {"Vzz_1e21_V_per_m2": 13.7, "asymmetry": 0.29, "isotope": "139La", "quadrupole_coupling_size_MHz": 68.1, "highest_NQR_line_MHz": 14.5}, "La3": {"Vzz_1e21_V_per_m2": 4.08, "asymmetry": 0.8, "isotope": "139La", "quadrupole_coupling_size_MHz": 20.3, "highest_NQR_line_MHz": 4.05}, "Ir": {"Vzz_1e21_V_per_m2": 49.6, "asymmetry": 0.08, "Vzz_axis": "towards a neighbouring La", "isotope": "191Ir", "quadrupole_coupling_size_MHz": 978, "highest_NQR_line_MHz": 489}, "Sn": {"Vzz_1e21_V_per_m2": 5.27, "asymmetry": 0.15}}}, "structure": {"cell": {"a": 8.429, "b": 12.715, "c": 4.825}, "sites": [["La", "2a", 0, 0, 0], ["La", "4g", 0.1286, 0.3027, 0], ["La", "4h", 0.1927, 0.5665, 0.5], ["Ir", "2c", 0, 0.5, 0], ["Sn", "4h", 0.083, 0.8291, 0.5]], "relaxed_in": "r²SCAN", "starting_structure": "a calculated one from the Alexandria database"}, "ground_state": {"method": "r²SCAN", "program": "dft", "energy_above_hull_meV_per_atom": 0, "magnetic_order": "none"}, "notes_on_the_results": {"notes": ["Among the atoms of Ir, Vzz lies along 2 different directions.", "By Löwdin's projections in the DFT code, Ir's d orbitals hold 8.01 electrons, and dxy + dx²−y² − (dxz + dyz)/2 − dz² is +0.11, with z along the axis of Vzz. These counts move charge from anions to cations, so they compare only between sites with like neighbours, and to about 0.03 electron. A positive imbalance makes Vzz more positive, but uneven p orbitals, which aren't counted, often outweigh it.", "The gradient at Ir is less sure than the known error says."]}, "run_times": {"this_property": ["r²SCAN single point with electric field gradients (16 atoms, 384 k-points): 7.3 min on 4 vCPUs (Intel Xeon).", "r²SCAN single point with electric field gradients on a coarser k-mesh as a check (16 atoms, 160 k-points): 2.2 min on 4 vCPUs (Intel Xeon).", "r²SCAN single point (16 atoms, 160 k-points): 31 s on 16 vCPUs (AMD EPYC).", "Together these used 46 vCPU-minutes."]}}